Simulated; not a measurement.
{"series": "TiH(N(CH3)2)2Cl* + H* → Ti(N(CH3)2)2Cl* + H2*, on the clean faces of conductors", "what_changes": "the face", "about": "These values are gathered from the members' own records, and the series may have further members that aren't given here. A pair of members is compared in the methods that have both. The methods disagree on it if two put it in opposite orders, each by more than any stated margin, and it's otherwise too close to tell if one is within that margin. Signs are counted likewise. A percentage is null where the mean size is within the margin. Agreement between methods doesn't show that they're right.", "quantities": [{"quantity": "the reaction's energy, in eV", "methods_and_checks": ["Plane-wave PAW DFT. rev-vdW-DF2 made the structures and vibrations, from starts that learned potentials proposed, and r²SCAN+rVV10, optB88-vdW and RPBE are single points on those structures. optB88-vdW is close kin to rev-vdW-DF2, so their agreement shows little, and RPBE has no dispersion, so it binds large fragments too weakly. A star marks what is adsorbed. Each fragment is alone in its cell on a clean face, where a film that grows is crowded and rough. Energies are electronic, with no zero-point energy unless they say so. Against 9 binding energies of H, O and small molecules on Ru, Rh and Ir, derived from measurements, the mean absolute error was 0.33 eV (29% of the mean size) in rev-vdW-DF2, 0.49 (43%) in r²SCAN+rVV10, 0.33 (29%) in optB88-vdW and 0.29 (25%) in RPBE. In rev-vdW-DF2, all of them were too strong. RPBE's error is mostly that of NH₃ and two alkanes, which it binds too weakly or not at all. In rev-vdW-DF2, 7 differences between them of over 0.2 eV (0.61 on average) were 25% off, and 100% had the right sign. So rev-vdW-DF2 missed our pass mark (0.2 eV and 25%, with differences under 50% off and 85% right in sign). Trends between faces are barely tested. No measured case had a halogen, a precursor or a large ligand, or was on Mo or a compound. In all 26 whole reactions that were checked against tabulated enthalpies (of metal halides, carbonyls and RuO₄), all four methods put the way from the gaseous precursor to the film too far uphill, by a mean 1.6 to 1.9 eV a molecule (47% to 57% of the mean size). Their spread doesn't show this error, and how it's shared among the steps is unknown."], "members": [{"member": "Al₃Ti(110)", "rev-vdW-DF2": 0.52, "r²SCAN+rVV10": 0.61, "optB88-vdW": 0.51, "RPBE": 0.19}, {"member": "γ-TiAl(110)", "rev-vdW-DF2": 1.0, "r²SCAN+rVV10": 1.11, "optB88-vdW": 0.97, "RPBE": 0.67}], "agreement": {"margin": 0.05, "all methods but RPBE": {"on_each_member's_sign": {"agree": 2, "disagree": 0}, "on_each_pair's_order": {"agree": 1, "disagree": 0}}, "all methods": {"on_each_member's_sign": {"agree": 2, "disagree": 0}, "on_each_pair's_order": {"agree": 1, "disagree": 0}}, "r²SCAN+rVV10 against rev-vdW-DF2": {"on_each_member's_sign": {"agree": 2, "disagree": 0}, "on_each_pair's_order": {"agree": 1, "disagree": 0}, "mean_difference": 0.1, "mean_absolute_difference_as_percent_of_the_mean_size": 13.2, "mean_absolute_difference_in_changes_between_members_as_percent_of_their_mean_size": 4.2}, "optB88-vdW against rev-vdW-DF2": {"on_each_member's_sign": {"agree": 2, "disagree": 0}, "on_each_pair's_order": {"agree": 1, "disagree": 0}, "mean_difference": -0.02, "mean_absolute_difference_as_percent_of_the_mean_size": 2.6, "mean_absolute_difference_in_changes_between_members_as_percent_of_their_mean_size": 4.2}, "RPBE against rev-vdW-DF2": {"on_each_member's_sign": {"agree": 2, "disagree": 0}, "on_each_pair's_order": {"agree": 1, "disagree": 0}, "mean_difference": -0.33, "mean_absolute_difference_as_percent_of_the_mean_size": 43.4, "mean_absolute_difference_in_changes_between_members_as_percent_of_their_mean_size": 0.0}}}, {"quantity": "the barrier, as the rise from the reactants to the highest of them, the top and the products, in eV", "methods_and_checks": ["Plane-wave PAW DFT. rev-vdW-DF2 made the structures and vibrations, from starts that learned potentials proposed, and r²SCAN+rVV10, optB88-vdW and RPBE are single points on those structures. optB88-vdW is close kin to rev-vdW-DF2, so their agreement shows little, and RPBE has no dispersion, so it binds large fragments too weakly. A star marks what is adsorbed. Each fragment is alone in its cell on a clean face, where a film that grows is crowded and rough. Energies are electronic, with no zero-point energy unless they say so. Against 15 barriers of small molecules on Ru, Rh, Ir and NiAl, derived from measurements (three are those of functionals that match molecular beams, one of them RPBE), the mean absolute error was 0.41 eV (46% of the mean size) in rev-vdW-DF2, 0.50 (55%) in r²SCAN+rVV10, 0.35 (39%) in optB88-vdW and 0.16 (18%) in RPBE. On average rev-vdW-DF2 put the 7 from the gas 0.56 eV (77%) too low, the 5 splittings on the surface 0.29 eV (31%) too low and the 3 recombinations 0.28 eV (22%) too high. In rev-vdW-DF2, 29 differences between them of over 0.2 eV (0.87 on average) were 58% off, and 86% had the right sign. So rev-vdW-DF2 missed our pass mark (0.2 eV and 25%, with differences under 50% off and 85% right in sign). RPBE met it. Trends between faces are barely tested. No measured case had a halogen, a precursor or a large ligand, or was on Mo or a silicide. In all 26 whole reactions that were checked against tabulated enthalpies (of metal halides, carbonyls and RuO₄), all four methods put the way from the gaseous precursor to the film too far uphill, by a mean 1.6 to 1.9 eV a molecule (47% to 57% of the mean size). Their spread doesn't show this error, and how it's shared among the steps is unknown."], "members": [{"member": "Al₃Ti(110)", "rev-vdW-DF2": 0.8, "r²SCAN+rVV10": 0.82, "optB88-vdW": 0.82, "RPBE": 0.76}, {"member": "γ-TiAl(110)", "rev-vdW-DF2": 1.37, "r²SCAN+rVV10": 1.43, "optB88-vdW": 1.37, "RPBE": 1.33}], "agreement": {"margin": 0.05, "all methods but RPBE": {"on_each_member's_sign": {"agree": 2, "disagree": 0}, "on_each_pair's_order": {"agree": 1, "disagree": 0}}, "all methods": {"on_each_member's_sign": {"agree": 2, "disagree": 0}, "on_each_pair's_order": {"agree": 1, "disagree": 0}}, "r²SCAN+rVV10 against rev-vdW-DF2": {"on_each_member's_sign": {"agree": 2, "disagree": 0}, "on_each_pair's_order": {"agree": 1, "disagree": 0}, "mean_difference": 0.04, "mean_absolute_difference_as_percent_of_the_mean_size": 3.7, "mean_absolute_difference_in_changes_between_members_as_percent_of_their_mean_size": 7.0}, "optB88-vdW against rev-vdW-DF2": {"on_each_member's_sign": {"agree": 2, "disagree": 0}, "on_each_pair's_order": {"agree": 1, "disagree": 0}, "mean_difference": 0.01, "mean_absolute_difference_as_percent_of_the_mean_size": 0.9, "mean_absolute_difference_in_changes_between_members_as_percent_of_their_mean_size": 3.5}, "RPBE against rev-vdW-DF2": {"on_each_member's_sign": {"agree": 2, "disagree": 0}, "on_each_pair's_order": {"agree": 1, "disagree": 0}, "mean_difference": -0.04, "mean_absolute_difference_as_percent_of_the_mean_size": 3.7, "mean_absolute_difference_in_changes_between_members_as_percent_of_their_mean_size": 0.0}}}]}